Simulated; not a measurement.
{"formula": "BaSiO3", "space_group": "P2_12_12_1", "property": "point defect", "of": {"defect": "K on Ba's site"}, "method": {"name": "DD-RSH-CAM supercell at one k-point, with the atoms relaxed from where r²SCAN left them after a search in PBEsol, and corrected for its size, with r²SCAN's changes of energy in a larger supercell of 160 atoms", "program": "VASP 6.6.1, with our DFT code for the band gap and the permittivities, and pydefect 0.10.1 for the correction", "known_error": "Four deep acceptors' levels were 0.4 to 1.2 eV deeper than measured; those tests had no larger supercell and no relaxation in the hybrid."}, "notes": ["Charges from +1 to −1 were calculated, in a supercell of 80 atoms whose images lie 10.8 Å apart. There, at one mean-value k-point, away from Γ, VASP relaxed 25 defect structures with PBEsol, and then, with r²SCAN, the best at each charge that the defect held. A relaxation stops, often at its first step in the second functional, once it is predicted to gain under 4 meV more in the first or 8 meV in the second, and that gain is counted. One that runs out of steps may have up to 50 meV left. The size correction (after Kumagai and Oba) uses a static permittivity of 10.3 to 16.2 by axis.", "This K has no valence electron left to give once the defect's charge is −1, so at +1 the further holes are on the host's atoms. Only the nearest neighbours are listed, so longer bonds may be left out.", "The remaining notes are on the crystal's structure and ground state.", "A real form can lie above another if it is made at high pressure or temperature. DFT can also misrank two forms, as r²SCAN puts rutile above anatase, and hcp Co above bcc.", "The gap in r²SCAN is typically 20 to 30% too narrow, by our tests."], "caution": "Some of these results are doubtful; see the notes after them.", "structure": {"cell": {"a": 4.589, "b": 5.618, "c": 12.475}, "sites": [["Ba", "4a", 0.229, 0.1867, 0.1426], ["Si", "4a", 0.1759, 0.8004, 0.9266], ["O", "4a", 0.1771, 0.2794, 0.5434], ["O", "4a", 0.2408, 0.0762, 0.904], ["O", "4a", 0.2436, 0.6141, 0.8329]], "relaxed_in": "r²SCAN", "starting_structure": "a calculated one from the Materials Project"}, "values": {"host_band_gap_eV": 8.61, "stable_charges": [1, 0, -1], "further_charges_may_be_stable": true, "transition_levels": [{"charges": "+1/0", "above_valence_band_eV": 1.8, "below_conduction_band_eV": 6.81}, {"charges": "0/-1", "above_valence_band_eV": 2.29, "below_conduction_band_eV": 6.32}], "capture_of_a_carrier": {"charge_before": 0, "captures": "electron", "zero_phonon_line_eV": 6.32, "relaxation_energy_eV": 1.71, "mean_phonon_energy_meV": 76, "huang_rhys_factor": null, "classical_barrier_to_nonradiative_capture_eV": 3.11, "emission_peak_if_radiative_eV": 4.61, "emission_width_at_300_K_eV": 0.89}}, "ground_state": {"method": "r²SCAN", "program": "our DFT code", "energy_above_hull_meV_per_atom": 15, "magnetic_order": "none"}, "notes_on_the_results": {"notes": ["VASP then relaxed the perfect cell and four of the defect's structures in DD-RSH-CAM, on the same lattice. The perfect cell's atoms moved by up to 0.08 Å, which gained 0.56 eV, and the defect's structures were given the same moves beforehand. The valence-band top is the perfect cell's highest level, moved by r²SCAN's step from its k-point to the true top, and the gap of 8.6 eV is DD-RSH-CAM's by our DFT code. DD-RSH-CAM's share of exact exchange falls from 100% at short range to 35% at long range, which is the inverse of the crystal's electronic permittivity, and is half way between at 0.3 Å.", "With r²SCAN, VASP also relaxed the states that are stable or nearly so in a larger supercell, of 160 atoms whose images lie 14.5 Å apart, and corrected them likewise. That changed their energies by +0.04 eV at 0 and +0.04 eV at −1. DD-RSH-CAM wasn't run in that cell, and its energies at those charges are given the same changes.", "As the Fermi level rises through the gap, the defect's charge goes from +1 to 0, then −1. (+1/0) lies 1.80 eV above the valence-band top and 6.81 eV below the conduction-band bottom. (0/−1) lies 2.29 eV above the valence-band top and 6.32 eV below the conduction-band bottom.", "Counting from the valence-band top, the study from r²SCAN's energies, in HSE06's gap of 6.4 eV, has (0/−1) at 1.45 eV. That puts (0/−1) 4.93 eV below HSE06's conduction-band bottom. That study's energy at a charge of 0 isn't plain r²SCAN's, whose self-interaction tends to spread a carrier. The trapped hole's energy is taken from its orbital, as calculated in the same structure without that carrier.", "At a charge of −1, it has 6 O at 2.68 to 3.17 Å, where Ba had 7 O at 2.61 to 3.01 Å (of which 1 O is now 3.44 Å away). At a charge of 0, with one unpaired electron and 84% of the atoms' spin on one O, it has 7 O at 2.72 to 3.29 Å, where Ba had 7 O at 2.61 to 3.01 Å (of which 1 O is now 3.48 Å away). At a charge of +1, it has 6 O at 2.61 to 2.93 Å, where Ba had 7 O at 2.61 to 3.01 Å (of which 2 O are now 3.36 to 3.94 Å away), and lies 0.6 Å off the site, and 2 O atoms have moved 1.5 to 1.6 Å off their sites, and two O have formed a bond of 1.43 Å.", "The defect's own relaxation in DD-RSH-CAM gained 0.31 eV at +1, 0.95 eV at 0 and 0.03 eV at −1. With self-interaction taken out, the study in r²SCAN traps a hole 1.45 eV from the valence-band top, at a charge of 0. Methods can differ by half an eV or more on such a carrier, even on one structure.", "At a charge of 0 the defect can capture an electron from the conduction-band bottom, which frees 6.32 eV. The atoms then move, by 8.4 amu^½ Å in mass-weighted distance, and give 1.71 eV to phonons, so the emission peaks at 4.61 eV. Of that relaxation, 0.42 eV is the correction for the cell's size, mostly for the ions' polarisation beyond it. The motion and its forces are only those within the cell. By the forces that set off that motion, the phonons' mean energy is 76 meV, and so the Huang–Rhys factor is 23. That makes the band 0.85 eV wide at half its height in the cold, and 0.89 eV at 300 K. The two states' parabolas cross 3.1 eV up, which is the classical barrier to capture without light. Any error in DD-RSH-CAM's gap passes into these energies. Stiff modes rule the phonons' mean energy, and far softer ones the atoms' motion, so that Huang–Rhys factor can't be trusted. This hybrid's light wasn't checked against measurement.", "At a charge of +1 at least one starting structure didn't settle, or rearranged the whole cell, and is left out.", "No starting structure put a second hole into the first one's distortion, so a state with two may lie lower than any here, which would deepen its level or add one.", "In the study in r²SCAN, the last hole at a charge of +1 is bound hardly more deeply, if at all, than one that traps itself in the perfect crystal, which gains 0.98 eV with its self-interaction avoided. So it may belong or pass to the host, and that charge may not be stable. In our tests on nine oxides of Zn, Cd or main-group metals, DD-RSH-CAM's gap was always wider than the measured one, by 0.7 eV on average. So this gap may be too wide, and levels may lie nearer one edge or both than is given.", "The remaining notes are on the crystal's structure and ground state.", "The crystal lies 15 meV per atom above another structure of this formula, one from the Materials Project in space group C2/c."]}, "run_times": {"this_property": ["Our DFT code, r²SCAN DFPT permittivity and Born charges with their ground state (20 atoms, 32 k-points, further k-points of its own for the field's response): 21 s on 16 vCPUs (Intel Xeon).", "Our DFT code, RPA@r²SCAN dielectric matrix at one q-point with its ground state (20 atoms, 4 k-points, 1,342 empty bands, 150 eV screening cutoff): 86 s on 16 vCPUs (AMD EPYC).", "Our DFT code, DD-RSH-CAM single point (20 atoms, 18 k-points): 1.8 min on 16 vCPUs (Intel Xeon Platinum 8259CL).", "Our DFT code, DD-RSH-CAM's screened stand-in single point with band energies (20 atoms, 18 k-points, bands at 7 k-points): 2.2 min on 16 vCPUs (Intel Xeon 6975P-C).", "Our DFT code, r²SCAN single point (20 atoms, 32 k-points): 8 s on 4 vCPUs (AMD EPYC 9R45).", "Our DFT code, HSE06 single point with band energies (20 atoms, 18 k-points, bands at 7 k-points): 71 s on 16 vCPUs (AMD EPYC 9R45).", "Our DFT code, r²SCAN single point with band energies (20 atoms, 64 k-points, bands at 4 k-points): 16 s on 4 vCPUs (Intel Xeon 6975P-C).", "Our DFT code, r²SCAN DFPT Γ-point phonons, permittivity and Born charges with their ground state (20 atoms, 32 k-points, further k-points of its own for the field's response): 47 s on 16 vCPUs (AMD EPYC).", "pydefect, finite-size charge corrections, 45 runs: 2 to 3 s each on 4 vCPUs, summing to 93 s.", "Its runs, timed or not, include those on the perfect crystal, and the semilocal search for the defect's structures."]}}